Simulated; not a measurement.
{"formula": "Y5Co2Pd", "space_group": "I4/mcm", "property": "magnetic ground state among collinear orders", "method": {"name": "r²SCAN", "program": "dft", "known_error": "On metals of V to Ni other than oxides and halides in our tests, it told rightly whether a magnet has a net moment or is an antiferromagnet in 82 of 96, made strong magnets' net moments 14% too large on average, and gave moments to 13 of 22 that have no magnetic order. Its competing phases and elements may have used any of our builds. Put on one zero, their energies agreed within 0.13 meV per atom in nine of ten, but about one magnetic run in fifty ended in another state."}, "notes": ["The moments are spins alone, and a site's is that within a sphere whose radius is about 0.4 of its atom's shortest bond.", "A label such as Y2 counts that element's sites, in the structure's order.", "r²SCAN puts the magnetic metals Cr, Fe and Co too low in energy beside many of their compounds, so one that has been made can seem unstable, most of all where that element is among its competing phases.", "Plain r²SCAN's moments in the antiferromagnetic metals that we tested were about right where the measured ones are large, but 1 to 2 μB too high where those are about 2 μB or less. Plain r²SCAN also gives moments, small or large, to many metals that have no magnetic order."], "caution": "Some of these results are doubtful; see the notes after them.", "structure": {"cell": {"a": 7.211, "c": 14.474}, "sites": [["Y", "4c", 0, 0, 0], ["Y", "16l", 0.1752, 0.6752, 0.1409], ["Co", "8h", 0.392, 0.892, 0], ["Pd", "4a", 0, 0, 0.25]], "relaxed_in": "r²SCAN", "starting_structure": "a calculated one from the Alexandria database"}, "values": {"magnetic_order": "antiferromagnetic", "kind_of_order_is_decided_in_this_method": true, "net_moment_μB_per_formula_unit": 0.0, "site_moments_μB": {"Y2": [0.12, -0.12, 0.01, -0.01], "Co": [1.22, -1.22, 1.17, -1.17]}, "list_of_orders": [{"order": "the ground state's order (spins opposed in half of the Co–Co pairs at 4.14 Å and all at 7.40 Å)", "energy_meV_per_magnetic_atom": -19.5}, {"order": "spins opposed in half of the Co–Co pairs at 4.14 Å and none at 7.40 Å", "energy_meV_per_magnetic_atom": -14.7}, {"order": "spins opposed in none of the Co–Co pairs at 4.14 Å and all at 7.40 Å", "energy_meV_per_magnetic_atom": -5.5}, {"order": "parallel spins on Co", "energy_meV_per_magnetic_atom": 0}]}, "ground_state": {"method": "r²SCAN", "program": "dft", "energy_above_hull_meV_per_atom": 36}, "notes_on_the_results": {"notes": ["By their coarse meshes of k-points, the list's energies can be several meV off.", "Spins are parallel out to 2.20 Å, and opposed in half of the Co–Co pairs at 4.15 Å and in all at 5.86 Å. The spins form alternating (110) layers, 1.1 to 2.9 Å apart.", "This is the lowest state found from ten collinear starts. The list's distances and energies, per Co, are from rougher runs with fewer k-points, on the structure relaxed from parallel spins. With the two compared states relaxed and with the full k-points, this state lies 19.6 meV per Co below the state whose large Co spins are parallel. The list leaves out further states, from +8.7 up.", "In its magnetic order, a distortion strains the crystal by up to 0.6%, which is averaged out in the structure that is given."]}}